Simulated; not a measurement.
{"defect": "a dangling bond on Si, backed by one Ge, one O and one Si", "passivant": "SH", "place": "0.6 Å into the Si₀.₅Ge₀.₅ from interface 1, the upper (001) face of Si₀.₅Ge₀.₅ under SiO₂", "stack": "HfO₂/SiO₂ on Si₀.₅Ge₀.₅(001)", "series": ["one dangling bond's passivants (at H102, a dangling bond on Si, backed by one Ge, one O and one Si) in a stack of HfO₂/SiO₂ on Si₀.₅Ge₀.₅(001), by the passivant", "SH, at the dangling bond that H102 leaves in a stack of HfO₂/SiO₂ on Si(001), and in stacks of the same bonding, by the channel's share of Ge"], "model": "The clean cell has 289 atoms and is 10.9 × 10.9 Å in the plane. It repeats 16 Å of Si₀.₅Ge₀.₅, 6 Å of amorphous SiO₂, 10 Å of amorphous HfO₂ and 6 Å of amorphous SiO₂, with no vacuum. The cell is a periodic stack of 16 Å of Si₀.₅Ge₀.₅(001), at Si's r²SCAN lattice in the plane, and 10 Å of amorphous HfO₂, of about 9.5 g/cm³, with 6 Å of amorphous SiO₂ between them on each side. The alloy is ordered, and its outermost plane on each face is all Si. The channel's two faces have 24 Si–O and 4 Si–H bonds, and 2 Si–Si between their own atoms. The film has just enough oxygen to close every shell. The learned potentials NEP89 and PET-MAD melted the film and cooled it over about 160 ps, with restraints that kept the faces' chosen bonds, the layers and a small dipole, and kept it from crystallising. It was chosen from several such quenches for a clean gap and a weak field in the channel, in r²SCAN, as HfO₂/SiO₂ on Si(001), whose elements were then changed. r²SCAN made and undid 12 defects in it, to let it settle, and relaxed its atoms and its period. A real interface has many local structures, and this is only one model.", "method": "Plane-wave PAW DFT in our DFT code, with waves that fade out about a cutoff of 510 eV and end at 561, the one k-point (¼, ¼, ¼) and 0.01 eV of Gaussian smearing. The meta-GGA r²SCAN and the screened hybrid HSE06 each relaxed all the atoms, at a fixed lattice. The learned potential PET-MAD, which knows no charge, relaxed 12 starts of the bare defect and 50 with the passivant, and proposed their forms. Rough neutral single points, and then the relaxed states' orbitals, suggested which charges could be stable with the Fermi level between about -1.6 and 2.5 eV on HSE06's scale below. No charge past ±4 was tried, nor past ±2 in a cell that differs from the clean one only by an O atom or an added H. r²SCAN relaxed the likeliest forms, and any that were built by rule, with the charge +1, 0 or −1 when bare and 0 with the passivant. In each charge that the passivated one held, it also relaxed any new form among the lowest two that another learned potential found from those forms and 32 or more distortions. For the passivated defect that search had two rounds, whose starts and forms are counted together, repeats included. The second had more and other distortions, and handed up to twice as many forms to r²SCAN. HSE06 relaxed the lowest of them, and further starts. Each charge's lowest state was then solved again with a free spin and a search for lower electronic states. A charge counts only if it stays at the defect, and its periodic images are removed by this study's own solution of Komsa and Pasquarello's model for layered dielectrics. The single points are only of the charges that HSE06 holds. So small a cell can't show a shallow level. A layer's band edges are calculated apart, in the same functional on a k-mesh, and lined up by the potential at its inner atoms. They are the bulk material's, and lack a thin layer's confinement, though a monolayer's are those of the lone sheet. A crystal's have r²SCAN's shift from spin–orbit coupling, which nothing else has, and a glass's lie in the tails of its bands. No energy has vibrations or temperature.", "known_errors": "Against 10 measured activation energies of H₂'s reaction with dangling bonds and of the H's loss, with zero-point terms, HSE06 was 0.35 eV off on average (16% of their size). That missed our marks, but beat predicting no change between like cases. The others' mean misses were: HISS 0.36 eV (17%), r²SCAN 0.39 eV (18%). At the Si and Ge of a channel, its barriers counted from H₂ in the gas were on average 0.33 eV too low (21%), and its energies to free an H atom 0.48 eV too high (18%). Some of the measured barriers count from H₂ dissolved in the oxide, which could move that first error by 0.1 eV (6%) either way. Those are all in Si, SiGe, SiC or SiO₂, and no other material's, passivant's or step's energy was checked. r²SCAN's anharmonic X–H stretches were on average 2.6% from 12 measured ones, some of them on free surfaces. That failed our check, as it did no better between like cases than predicting no change. Against 10 measured levels of dangling bonds at Si and SiC under SiO₂, HSE06 was 0.58 eV off on average (28% of the gap). That failed our check, as it did no better between like cases than predicting no change. On Si its +1/0 levels were on average 0.31 eV too low (28%), and its 0/−1 levels 0.13 eV too high (12%). On SiC those of a C adatom over a second-layer C, which may not be the measured centre, were 2.01 eV too high (62%). Against 46 measured levels of main-group defects in bulk crystals, placed in the middle of such stacks' channels, HSE06 gave a value for 43, and was 0.13 eV off on average (7% of the gap). That missed our marks, but beat predicting no change between like cases. Against 24 measured levels of transition metals placed likewise, HSE06 was 0.18 eV off on average (13% of the gap). That passed our check. Against 9 measured levels in insulators, which are less surely assigned, HSE06 gave a value for 7, and was 0.54 eV off on average (8% of the insulator's calculated gap), mostly too low. That missed our marks, but beat predicting no change between like cases. Against 36 measured valence offsets at insulators, HSE06 was 0.73 eV off on average (36% of their size), mostly too low. That missed our marks, but beat predicting no change between like cases. HSE06's isotropic hyperfine couplings were a median of 22% from 9 measured ones. That missed our marks, but beat predicting no change between like cases. This stack's HSE06 barrier for holes from amorphous HfO₂ into amorphous SiO₂, as a mean over its interfaces, is 0.54 eV (53%) under the median of 2 laboratories' measurements. This stack's HSE06 barrier for electrons from Si₀.₅Ge₀.₅ into amorphous SiO₂, as a mean over its interfaces, is 0.75 eV (24%) under one laboratory's measurement. A 4×4 k-mesh moved r²SCAN's formation energies of seven defects by up to 0.03 eV (about 1%) in a stack on Si that is 12 Å wide, and a Si vacancy's by 0.18 eV (about 5%) in one of 11 Å. The search for forms had one round unless the method says two, and it can miss a lower one, above all in a glass. After one round, a harder search put some charge over 0.1 eV lower in r²SCAN in 18 of 70 random defects, by 0.55 eV on average (19% of those formation energies) and up to 1.3. After two, a third round did so in 8 of 50 others, by 0.47 eV on average (23% of those formation energies) and up to 1.0. A state with fewer than two unpaired electrons had our DFT code's light search for lower electronic states, and its standard one lowered none of 180 such states. In 139 defects, VASP's r²SCAN levels on the same structures differed by 0.02 eV on average (0.8% of the first layer's HSE06 gap). In 73 cases drawn at random, a wider search from another seed found a passivated form over 0.1 eV lower in r²SCAN for 21, by up to 3.44 eV (74% of its binding energy). In 69 cases, VASP's r²SCAN binding energy on the same structures differed by 0.03 eV on average (0.5%).", "notes": ["The stack was built round an H atom at this site, so a larger passivant may have less room than one that was there as the insulator grew.", "In each charge the search preferred forms in which the passivant stays as a cap on that atom. One with other bonds can be lower.", "Bare: At a level outside the gap of Si₀.₅Ge₀.₅, one of the two charges would in time give its carrier to those bands. It stays at the defect here, since this thin cell's gap is wider or its own atoms hold it.", "With the passivant: No other charge was run, as no form had an orbital at the defect that could take one in that range. This cell can't show a shallow level."], "conventions": "Edges, levels and orbitals count from each functional's own valence edge of Si₀.₅Ge₀.₅, where that layer comes nearest to the bare defect. A built-in field makes that edge vary with depth, which moves any energy that changes the charge. A binding energy is what it takes to remove the passivant, and a reaction energy is negative where passivation gives energy off. A solid element has its r²SCAN structure, a dense k-mesh, and no spin unless it's Cr, Mn, Fe, Co or Ni. An energy at an edge or at mid-gap has the Fermi level there in Si₀.₅Ge₀.₅, and each defect in its lowest held charge. Atoms keep their numbers in the clean stack, added ones follow those, and z runs across the layers. Each near atom is at its periodic image nearest the defect, so a bond may cross the cell's edge. An IAO charge is an atom's charge in our DFT code's intrinsic atomic orbitals.", "band_edges_eV": {"HSE06": {"Si₀.₅Ge₀.₅": {"valence": 0.0, "conduction": 0.74}, "amorphous SiO₂": {"valence": -4.49, "conduction": 2.98}, "amorphous HfO₂": {"valence": -3.71, "conduction": 1.85}}, "HISS": {"Si₀.₅Ge₀.₅": {"valence": 0.0, "conduction": 0.98}, "amorphous SiO₂": {"valence": -5.02, "conduction": 3.52}, "amorphous HfO₂": {"valence": -4.18, "conduction": 2.18}}, "TASK": {"Si₀.₅Ge₀.₅": {"valence": 0.0, "conduction": 0.72}, "amorphous SiO₂": {"valence": -4.26, "conduction": 4.24}, "amorphous HfO₂": {"valence": -3.42, "conduction": 1.9}}, "r²SCAN": {"Si₀.₅Ge₀.₅": {"valence": 0.0, "conduction": 0.42}, "amorphous SiO₂": {"valence": -3.86, "conduction": 2.5}, "amorphous HfO₂": {"valence": -3.15, "conduction": 1.29}}, "G₀W₀ from HSE06, in the bulk crystal, on HSE06's scale, with no like correction to the defect's levels": {"known_error": "G₀W₀'s edges aren't shown to be better than the hybrids'. It has no vertex terms or vibrations, its gap of Si is 1.41 eV, or 26% over the 1.12 measured at room temperature, and a start from r²SCAN made seven crystals' gaps 6 to 15% narrower.", "Si₀.₅Ge₀.₅": {"valence": -0.55, "conduction": 0.43}}}, "binding_energy_eV": {"against a free SH radical": {"with both in charge 0": {"HSE06": 2.76, "HISS": 2.82, "r²SCAN": 2.9}, "at the valence edge": {"HSE06": 2.76, "HISS": 2.77, "r²SCAN": 2.9}, "at mid-gap": {"HSE06": 2.76, "HISS": 2.82, "r²SCAN": 2.9}, "at the conduction edge": {"HSE06": 2.76, "HISS": 2.82, "r²SCAN": 2.9}}}, "reaction_energy_at_mid-gap_eV": {"exchanging atoms with orthorhombic S₈ and H₂ molecules": {"HSE06": -1.41, "HISS": -1.59, "r²SCAN": -1.46}, "from H₂S, giving off 1/2 H₂": {"HSE06": -0.98, "HISS": -1.09, "r²SCAN": -1.18}}, "effect on the gap of Si₀.₅Ge₀.₅": {"bare, it is neutral across the gap; with the passivant, it is neutral across the gap": ["HSE06", "r²SCAN"], "bare, it has a deep level in the gap; with the passivant, it is neutral across the gap": ["HISS"]}, "lowest_held_charges_as_the_Fermi_level_rises_through_that_gap": {"bare": {"HSE06": ["0"], "HISS": ["+1", "0"], "TASK": ["0"], "r²SCAN": ["0"]}, "passivated": {"HSE06": ["0"], "HISS": ["0"], "r²SCAN": ["0"]}}, "charge_transition_levels_eV": {"bare": {"+1/0": {"HSE06": -0.01, "HISS": 0.05, "TASK": -0.22, "r²SCAN": -0.26}, "0/−1": {"HSE06": 0.83, "HISS": 1.13, "TASK": 0.8, "r²SCAN": 0.6}}, "passivated": "No deep level was found."}, "agreement_of_the_functionals": {"spread_of_the_binding_energy_at_mid-gap": "0.14 eV, or 5% of HSE06's binding energy", "all_give_the_reaction_with_the_elements_one_sign": true, "all_give_one_effect_on_the_gap": false}, "bare_at_mid-gap_in_HSE06": [{"charge": "0", "net_spin_moment_mu_B": 1, "atoms": [{"atom": "Si91", "bonds_angstrom": {"O97": 1.661, "Si88": 2.328, "Ge81": 2.351}, "bond_angles_degrees": [107.2, 107.5, 112.0], "iao_charge": 0.54, "iao_charge_in_the_clean_stack": 0.69}], "largest_move_of_a_host_atom_angstrom": {"within 5 Å": 0.07, "beyond": 0.04}, "hirshfeld_spins": {"Si91": 0.55}, "hyperfine_couplings_MHz": [{"atom": "Si91", "isotope": "Si-29", "isotropic": -494.7, "principal_values": [-626.2, -430.6, -427.4]}, {"atom": "Si88", "isotope": "Si-29", "isotropic": -34.6, "principal_values": [-48.7, -28.5, -26.6]}, {"atom": "O97", "isotope": "O-17", "isotropic": -26.0, "principal_values": [-39.0, -19.9, -19.2]}, {"atom": "Si80", "isotope": "Si-29", "isotropic": -27.0, "principal_values": [-33.9, -24.4, -22.8]}], "localised_orbitals": [{"eV": -0.42, "spin": "up", "filling": 1.0, "share_on_the_near_atoms": 0.74, "largest_shares": {"Si91": 0.37, "Ge81": 0.08, "Si88": 0.07}}], "included_correction_for_periodic_images_eV": 0.0}], "passivated_in_HSE06": [{"charge": "0", "net_spin_moment_mu_B": 0, "atoms": [{"atom": "S290", "bonds_angstrom": {"H291": 1.341, "Si91": 2.13}, "bond_angles_degrees": [97.1], "iao_charge": -0.26}, {"atom": "H291", "bonds_angstrom": {"S290": 1.341}, "iao_charge": 0.12}, {"atom": "Si91", "bonds_angstrom": {"O97": 1.661, "S290": 2.13, "Si88": 2.314, "Ge81": 2.322}, "bond_angles_degrees": [98.6, 102.9, 108.0, 110.1, 117.4, 120.1], "iao_charge": 0.74, "iao_charge_in_the_clean_stack": 0.69}], "new_bonds_angstrom": {"Si91–S290": 2.13, "S290–H291": 1.34}, "largest_move_of_a_host_atom_angstrom": {"within 5 Å": 0.21, "beyond": 0.09}, "included_correction_for_periodic_images_eV": 0.0, "near_atoms_angstrom": {"S290": [0.11, 0.66, 0.41], "H291": [1.14, -0.2, 0.36], "Si91": [-1.25, -0.46, -0.77], "Ge81": [0.29, -1.63, -2.06], "O97": [-2.31, -1.52, -0.05], "O272": [-0.2, -1.69, 2.46], "O101": [1.77, -2.32, 0.75], "O129": [-2.11, 0.3, 2.4], "Si88": [-2.49, 1.18, -1.83], "Si90": [1.36, -3.13, -0.6], "Si119": [1.32, -2.27, 2.31], "Ge84": [2.94, 1.28, -1.57], "O103": [1.32, 3.26, 1.11], "Si92": [2.01, 3.21, -0.41], "O205": [-0.91, 2.65, 2.59], "Si175": [-2.33, 1.89, 2.56], "O106": [3.85, -0.21, 1.1], "O236": [2.55, -1.43, 2.98], "Si275": [0.03, 3.81, 1.95], "Si94": [-3.45, -2.64, -0.47], "Si95": [4.57, 0.16, -0.31]}}], "hydrogen's_vibrations_in_r²SCAN": {"charge": "0", "stretches_with_only_that_bond's_atoms_moving_per_cm": [{"bond": "S290–H291", "length_angstrom": 1.344, "with_H": {"harmonic": 2648, "anharmonic_fundamental": 2542}, "with_D": {"harmonic": 1901, "anharmonic_fundamental": 1847}}]}, "higher_forms_with_the_passivant": {"charge 0": {"r²SCAN": [{"eV_higher": 0.03, "net_spin_moment_mu_B": 0, "new_bonds_angstrom": {"Si91–S290": 2.13, "S290–H291": 1.33}}]}}, "run_times": ["r²SCAN relaxation in our DFT code, 6 runs (288 to 289 atoms): 192 to 660 s each on 16 vCPUs (AMD EPYC, Intel Xeon).", "search of the defect's forms with the learned potential PET-MAD, 3 runs (288 to 290 atoms): 291 to 734 s each on 16 vCPUs (AMD EPYC).", "r²SCAN single point with a search for lower states in our DFT code, 4 runs (288 to 289 atoms): 232 to 658 s each on 32 vCPUs (AMD EPYC, Intel Xeon).", "r²SCAN rough single points on the proposed forms in our DFT code, 5 runs (288 to 290 atoms): 286 to 535 s each on 16 vCPUs (AMD EPYC 9755, Intel Xeon).", "r²SCAN relaxation in our DFT code, 2 runs (288 atoms): 285 to 809 s each on 32 vCPUs (AMD EPYC, Intel Xeon).", "HSE06 relaxation in our DFT code, 4 runs (288 to 289 atoms): 28 to 46 s each on one H200.", "HSE06 single point with a search for lower states in our DFT code, 4 runs (288 to 289 atoms): 79 to 83 s each on one H200.", "HISS single point with a search for lower states in our DFT code, 4 runs (288 to 289 atoms): 82 to 107 s each on one H200.", "TASK single point with a search for lower states in our DFT code, 4 runs (288 to 289 atoms): 223 to 1,350 s each on 32 vCPUs (AMD EPYC, Intel Xeon).", "r²SCAN relaxation in our DFT code, 8 runs (290 atoms): 18 to 33 s each on one H100.", "relaxations with a learned potential, and not DFT, 2 runs (290 atoms): 3 to 9 s each on one shared H100.", "r²SCAN single point with a search for lower states in our DFT code (290 atoms): 22 s on one H100.", "HSE06 relaxation in our DFT code (290 atoms): 30 s on one H100.", "HSE06 single point with a search for lower states in our DFT code (290 atoms): 89 s on one H100.", "HISS single point with a search for lower states in our DFT code (290 atoms): 122 s on one H100.", "r²SCAN displacements of hydrogen in our DFT code (290 atoms): 907 s on 16 vCPUs (AMD EPYC 9755)."]}